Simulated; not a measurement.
{"property": "adsorption energy", "adsorbate": "NbCl5", "adsorbate_name": "niobium pentachloride", "adsorbate_formula": "Cl5Nb", "surface": "bare Cu(111)", "series": ["Adsorption of compounds of Nb on bare Cu(111), changing the ligands", "Adsorption of the compounds MCl5 on bare Cu(111), changing the central atom M", "Adsorption of NbCl5 on the close-packed faces of bare metals, changing the metal", "Adsorption of NbCl5 on the metals, nitrides and oxides that meet in selective deposition, changing the surface"], "definition": "The energy of the slab with one adsorbate, less those of the relaxed clean slab and the free adsorbate, so that a negative one means binding. It has no zero-point, thermal or spin–orbit term.", "method": "Plane-wave PAW DFT, with a dipole correction and Gaussian smearing of 0.2 eV, extrapolated to none. r²SCAN+rVV10 relaxed the slabs at a cutoff of 570 eV with a shifted 2×2 mesh, and their energies are single points with a shifted 4×4 mesh. rev-vdW-DF2 and vdW-DF2 each relaxed the lowest structure and its references again, with no search of its own (so a looser form may be lower in it) and with the slab scaled to its own lattice, at 510 eV (570 for vdW-DF2). The free adsorbate is in a box, at Γ with 0.01 eV of smearing. The DFT code's cutoffs are the middle of a smooth edge, and its single points have its search for lower electronic states. Its runs with the adsorbate are spin-polarised, with a free moment.", "slab": "The slab was cut from the bulk crystal, with 4 atomic layers. The lowest 2 are held at the bulk's places. Its cell has 64 Cu, and one adsorbate on one side, which is 1.14 per nm².", "search": "The learned potential PET-MAD with D3 and another learned potential proposed poses from 208 starts and 48 further moves. DFT took a few steps in 10 trials, and went on to relax 3. The search was for the whole molecule, and didn't look for its reactions, whose products may lie much lower. Starts were put in contact, so a barrier may lie between the gas and a structure here.", "known_errors": "Against 16 measured energies of NH₃ and small organic molecules on Cu, Ag, Au and Pt, r²SCAN+rVV10 failed our check. It missed them by 0.22 eV on average (31% of their mean), always binding too strongly, and changes between like cases by 0.22 eV (42%). The other methods' errors in the energies were 11% in rev-vdW-DF2, 34% in vdW-DF2 and 55% in RPBE (4 cases). None of those adsorbates had Cl or Nb. Against the RPA on its own structures, on Cu, Ru, Mo and TiN, r²SCAN+rVV10 bound molecules more strongly by 0.42 eV on average (44%, in 38 cases), and atoms and radicals by 0.45 eV (12%, in 17). rev-vdW-DF2 did so by 21% and 13%. In 70 random cases, two searches that were at least as thorough as this one differed by over 0.05 eV in five (by up to 1.2 eV, or about 50%), and in a sixth only one of them found a minimum with the molecule whole. So a lower structure is missed in a few per cent or more. In 25 cases, 1.3 to 2 times the area moved the energy by 0.02 eV on average (1%), and 0.19 at most. On ten metallic faces two more held layers moved CO's and O's energies by 0.06 eV on average (2%), and by 0.13 at most.", "adsorption_energy_eV": {"r²SCAN+rVV10": -2.19, "rev-vdW-DF2": -1.47, "vdW-DF2": -0.71}, "agreement": "The 3 functionals agree on the sign. They span 1.48 eV, or 68% of r²SCAN+rVV10's value.", "log10_of_the_desorption_rate_per_s": {"about": "Only an estimate, which takes the binding energy for the barrier. Its prefactor of 1e16 per second is assumed, and could be off by two or three powers of ten. Each 0.1 eV of error in the energy is about another, and r²SCAN+rVV10 mostly binds too strongly, so the true rate is probably higher, and may lie outside the range. A reaction may come first.", "150 °C": {"r²SCAN+rVV10": -10, "range_over_the_functionals": [-10, 8]}, "300 °C": {"r²SCAN+rVV10": -3, "range_over_the_functionals": [-3, 10]}}, "in_r²SCAN+rVV10": {"geometry": {"about": "A bond here is a distance within 0.4 Å of the sum of two covalent radii, or 0.3 Å with H.", "binding": "Its Nb is bonded to 3 Cu of the surface; 2 of its Cl are each bonded to 1 Cu of the surface; 2 of its Cl are each bonded to 2 Cu of the surface.", "bonds_to_the_surface": {"adsorbate Nb (which had bonds to 5 Cl) to surface Cu": {"ang": [2.62, 3.04, 3.05], "bond_index_ICOBI": [0.33, 0.12, 0.12]}, "adsorbate Cl (which had bonds to 1 Nb) to surface Cu": {"ang": [2.35, 2.36, 2.43, 2.45, 2.46, 2.46], "bond_index_ICOBI": [0.15, 0.14, 0.13, 0.12, 0.12, 0.12]}}, "height_of_its_lowest_Cl_over_the_outermost_Cu_ang": 2.13, "its_most_changed_bonds_free_and_adsorbed_ang": {"Nb–Cl": [[2.273, 2.557], [2.324, 2.576], [2.272, 2.437], [2.324, 2.429]]}, "largest_move_in_the_slab_but_for_H_ang": {"Cu": 0.13}, "shortest_distance_to_its_periodic_images_ang": 5.43}, "parts_of_the_energy_eV": {"straining_the_slab": 0.15, "straining_the_adsorbate": 1.76, "between_its_periodic_images_without_the_slab": -0.02, "joining_the_two_in_those_shapes": -4.08}, "rVV10's_term_within_the_whole_eV": -0.8, "bader_charges_e": {"net_on_the_adsorbate's_atoms": -0.92, "at_its_closest_bonds_before_and_after": {"adsorbate Nb (which had bonds to 5 Cl)": [2.41, 1.91], "adsorbate Cl (which had bonds to 1 Nb)": [-0.47, -0.57], "surface Cu": [-0.03, -0.19]}}, "dipole_of_the_free_adsorbate_debye": 0.01, "work_function_clean_and_covered_eV": [4.93, 5.39], "d_band_centre_of_the_clean_site_from_the_fermi_level_eV": {"Cu": -2.61}, "moments_muB": {"free_adsorbate": 0.0, "clean_slab": 0.0, "slab_with_the_adsorbate": 1.29, "of_which_on_the_adsorbate_by_hirshfeld": 1.23}, "vibrations": {"about": "Harmonic and unscaled. The slab is fixed but for atoms bonded to the adsorbate (unless 6.5 or more times as heavy as their partner), so some modes are partly the slab's. The zero-point change is with all of it fixed. The adsorbed list has only modes with over 12% of their kinetic energy on the adsorbate, so it may lack the Cu–Nb stretching against the surface, in which mostly the slab's lighter atom moves. Modes against the surface are rough, and those under 100 cm⁻¹ aren't listed.", "free_per_cm": [433, 431, 396, 392, 320, 182, 182, 176, 147, 147], "adsorbed_per_cm": [382, 283, 281, 230, 224, 221, 207, 204, 201, 198, 193, 192, 190, 188, 177, 172, 135, 134, 129, 123, 118, 114, 110, 105, 103], "change_of_zero_point_energy_on_adsorption_eV": -0.01}, "other_relaxed_structures": [{"binding": "Its Nb is bonded to 3 Cu of the surface; 2 of its Cl are each bonded to 1 Cu of the surface; 2 of its Cl are each bonded to 2 Cu of the surface.", "closest_bonds": ["adsorbate Nb (which had bonds to 5 Cl) to surface Cu, 2.54 Å", "adsorbate Cl (which had bonds to 1 Nb) to surface Cu, 2.37 Å"], "spin": "Unlike the main structure, this one was calculated without spin, and wasn't tested for a magnetic state.", "energy_from_the_same_zero_eV": -1.99}, {"binding": "Its Nb is bonded to 2 Cu of the surface; 2 of its Cl are each bonded to 1 Cu of the surface; 2 of its Cl are each bonded to 2 Cu of the surface.", "closest_bonds": ["adsorbate Nb (which had bonds to 5 Cl) to surface Cu, 2.77 Å", "adsorbate Nb (which had bonds to 5 Cl) to surface Cu, 2.79 Å"], "spin": "Unlike the main structure, this one was calculated without spin, and wasn't tested for a magnetic state.", "energy_from_the_same_zero_eV": -1.88}], "structure": {"about": "In Å, from the slab's nearest atom, with z along the outward normal.", "cell_ang": [[10.07, 0.0, 0.0], [-5.035, 8.721, 0.0], [0.0, 0.0, 27.0]], "adsorbate": ["Nb 0.65 1.88 2.31", "Cl 1.26 4.35 2.06", "Cl 1.09 2.09 4.56", "Cl 0.00 -0.47 2.31", "Cl 3.11 1.17 2.03", "Cl -1.70 2.50 2.29"], "nearest_atoms_of_the_slab": ["Cu 0.00 0.00 0.00", "Cu -1.28 2.21 -0.02", "Cu 3.79 2.21 -0.05", "Cu 2.54 0.01 -0.05", "Cu 0.00 4.40 -0.05", "Cu 2.53 4.39 -0.05", "Cu 1.23 2.19 -0.23", "Cu 1.26 6.59 -0.13", "Cu 5.06 0.00 -0.13", "Cu -2.54 4.40 -0.11", "Cu -3.79 2.20 -0.13", "Cu 1.26 -2.18 -0.11", "Cu -1.27 -2.17 -0.13", "Cu -2.54 0.01 -0.13"]}}, "as_the_other_functionals_relaxed_it": {"rev-vdW-DF2": {"lattice_longer_by_percent": 1.3, "bond_from_its_Nb_to_Cu_ang": 2.6}, "vdW-DF2": {"lattice_longer_by_percent": 5.4, "binding": "Its Cl is near enough to the surface's Cu for a long or partial bond.", "distance_from_its_Cl_to_Cu_ang": 2.75}}, "orbital_levels_from_the_vacuum_eV": {"about": "An empty level within 1.2 eV of the vacuum is left out.", "r²SCAN+rVV10": {"free_adsorbate": {"highest_filled": -8.13, "lowest_empty": -4.95}}}, "runs_below": "They are those on the slab with its adsorbate, and any that ran out of memory. The references' had like inputs, and are left out with their warnings. The first steps were stopped after six on purpose, which the DFT code can call a failure.", "run_times": ["relaxations with a learned potential, and not DFT (70 atoms): 26 s on one shared H100.", "search for poses with the learned potential PET-MAD-S 1.6.0 and D3 (70 atoms): 1,147 s on 16 vCPUs (AMD EPYC).", "r²SCAN+rVV10 first steps from several poses in the DFT code, 3 runs (70 atoms): 515 to 1,021 s each on 8 vCPUs (AMD EPYC).", "r²SCAN+rVV10 relaxation, 2 runs (70 atoms): 64 to 429 s each on 8 vCPUs (AMD EPYC).", "r²SCAN+rVV10 forces at displaced structures, for vibrations, in the DFT code (70 atoms): 5,223 s on 8 vCPUs (AMD EPYC).", "r²SCAN+rVV10 single point, 2 runs (70 atoms): 773 to 934 s each on 32 vCPUs (AMD EPYC).", "r²SCAN+rVV10 single point, 2 runs (70 atoms): 243 to 328 s each on 16 vCPUs (AMD EPYC).", "rev-vdW-DF2 relaxation (70 atoms): 204 s on 8 vCPUs (AMD EPYC).", "rev-vdW-DF2 single point (70 atoms): 211 s on 32 vCPUs (AMD EPYC).", "vdW-DF2 relaxation (70 atoms): 1,158 s on 8 vCPUs (AMD EPYC).", "vdW-DF2 single point (70 atoms): 281 s on 32 vCPUs (AMD EPYC).", "run in the DFT code that needed more memory: 1,084 s on 8 vCPUs (AMD EPYC).", "r²SCAN+rVV10 forces at displaced structures, for vibrations, in the DFT code (70 atoms): 6,553 s on 16 vCPUs (AMD EPYC)."]}